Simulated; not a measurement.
{"formula": "Ca8AgAu2", "space_group": "Cm", "property": "orbital make-up of the electronic states", "method": {"name": "r²SCAN, with Löwdin's projections of the states", "program": "our DFT code", "known_error": "In our tests on 61 crystals, our DFT code and VASP agreed within 0.05 eV on a centre and 1 point on a share nine times in ten, but another choice of orbitals often changes a share by 10 to 60% of itself, and typically moves a centre by 0.1 eV, or by 0.3 for an early metal's d and 0.7 for a metal's p."}, "notes": ["Our DFT code projects the states on free atoms' orbitals, made orthogonal by Löwdin's method, and our own script averages over energy, so counts and shares are approximate.", "A shell's centre is the mean energy of the middle 80% of its filled states, over all its element's atoms, and its marks are the means around their 10% and 90% points. Its count includes its share of the bonds, so a formally empty shell has one too.", "Energies are from the Fermi level, and states are counted down to −12 eV. A shell may have gaps between its marks, so its centre is a mean and needn't be a level. Weight in a distant band can pull a mark far out, and the centre too.", "Densities of states are of both spins, and are converged to about 5%, except beside narrow peaks and in dips. Those at the Fermi level are averaged over about 0.1 eV, so beside a steep edge they take in its tail.", "The empty d shell of Ca is projected on for the shares, and not for the counts.", "The d shell of Ca is wide enough to take in part of the neighbours' states, so its weight at the Fermi level can be too high.", "These states are calculated without spin–orbit coupling, which would split Au 5d."], "caution": "Some of these results are doubtful; see the notes after them.", "structure": {"cell": {"a": 9.175, "b": 13.315, "c": 6.126, "beta": 105.97}, "sites": [["Ca", "2a", 0, 0, 0], ["Ca", "2a", 0.2639, 0, 0.6154], ["Ca", "4b", 0.1283, 0.2714, 0.8032], ["Ca", "4b", 0.3309, 0.3687, 0.3935], ["Ca", "4b", 0.4293, 0.1322, 0.2042], ["Ag", "2a", 0.6334, 0, 0.9536], ["Au", "4b", 0.1325, 0.1857, 0.3109]], "relaxed_in": "r²SCAN", "starting_structure": "a calculated one from the Alexandria database"}, "values": {"filled_shells": {"Ag 4d": {"electrons_per_atom": 9.9, "centre_eV": -4.86, "lower_mark_eV": -5.0, "upper_mark_eV": -4.8}, "Au 5d": {"electrons_per_atom": 9.8, "centre_eV": -4.89, "lower_mark_eV": -5.1, "upper_mark_eV": -4.7}}, "states_at_the_fermi_level_per_eV_per_atom": 0.78, "mean_states_per_eV_per_atom_in_ranges_from_the_fermi_level": {"−1.5 to 0 eV": 0.5, "−0.3 to 0 eV": 0.74, "0 to 0.3 eV": 0.73, "0 to 1.5 eV": 1.05}, "shares_at_the_fermi_level_percent": {"Ca 3d": 59, "Au 5d": 1, "the rest": 40}, "states_at_the_fermi_level_per_eV_per_atom_of_its_element": {"Ca 3d": 0.63, "Ag 4d": 0.024, "Au 5d": 0.039}}, "ground_state": {"method": "r²SCAN", "program": "our DFT code", "energy_above_hull_meV_per_atom": 70, "magnetic_order": "none"}, "notes_on_the_results": {"notes": ["Within 1.5 eV of the Fermi level the density of states, per eV and atom and averaged over about 0.1 eV, is highest (1.38) at +1.15 eV. Within 1.5 eV of the Fermi level it is lowest (0.34) at −1.35 eV.", "The rest of the states lies in shells that aren't named, such as most elements' outer s, or in no orbital, as between the atoms. At the Fermi level it is so large that the named shells are a poor description. Most metals' empty p shells aren't projected on, so their neighbours' counts and shares take in part of that weight."]}, "run_times": {"this_property": ["Our DFT code, r²SCAN single point with density of states, 2 runs (11 atoms, 150 k-points, 891-point k-mesh for the density of states): 91 to 94 s each on 16 vCPUs (AMD EPYC).", "Of these, the runs added for the analysis of the shells (methods run: r²SCAN) used 25 vCPU-minutes.", "Of these, the runs added for the analysis of the Fermi level (methods run: r²SCAN) used 24 vCPU-minutes.", "A calculation may also rest on runs that weren't added for it."]}}